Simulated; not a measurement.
{"subject": "GaP with Si on 3.12% of the P sites (7.7×10²⁰ cm⁻³)", "series": ["Dopants on 3.12% of the P sites of GaP (7.7×10²⁰ cm⁻³)", "Si on P in GaP"], "host": {"name": "GaP", "space_group": "F-43m", "conventional_vectors_ang": {"a": [5.452, 0.0, 0.0], "b": [0.0, 5.452, 0.0], "c": [0.0, 0.0, 5.452]}, "about": "Its lattice was relaxed beforehand in our DFT code, with r²SCAN.", "conduction_edge_at": "0.86 of the way from Γ to X", "valence_edge_at": "Γ"}, "cell": {"about": "One neutral dopant in a periodic cell with the undoped lattice, so the dopants form an ordered array, all of them substitutional, with no pairs, clusters or compensating defects. It doesn't show whether so much can be dissolved, or how much of it would be active in a real sample. In particular, one neutral dopant can't form a negative DX centre by taking another's electron.", "formula": "Ga32P31Si", "nearest_dopants_apart_ang": 10.9, "vectors_ang": [[10.904, 0.0, 0.0], [0.0, 10.904, 0.0], [0.0, 0.0, 10.904]]}, "structure": {"method": "r²SCAN in VASP 6.6.1 (our patched build), on a k-mesh of 3×3×3, through Γ, with our own optimiser. PBEsol first relaxed 6 starts with no symmetry in a cell of 64 atoms: the dopant on its site, with its neighbours moved out or in, with a bond broken in either of two ways, and shaken. r²SCAN then relaxed the lowest few there, each with the symmetry that it nearly had, and the best once more with no symmetry and a bond stretched. A form with less symmetry is taken only if it's lower by about 0.03 eV. In r²SCAN, a dopant whose valence differs from the replaced atom's began with a moment, and unless one is given lost it, or was lower without it. A hybrid's own relaxation, which wasn't run, might trap a carrier that this leaves free.", "site": "P site, beside 4 Ga", "point_group": "-43m", "keeps_the_site's_symmetry": true, "dopant's_move_ang": 0.0, "bonds_ang": ["Ga 2.360", "Ga 2.360", "Ga 2.360", "Ga 2.360"], "the_replaced_atom's_bonds_ang": ["Ga 2.361", "Ga 2.361", "Ga 2.361", "Ga 2.361"], "atoms_near_the_dopant_ang": ["Si 0.000 0.000 0.000", "Ga 1.363 1.363 -1.363", "Ga 1.363 -1.363 1.363", "Ga -1.363 1.363 1.363", "Ga -1.363 -1.363 -1.363", "P -0.011 2.737 2.737", "P 0.011 2.737 -2.737", "P 0.011 -2.737 2.737", "P -0.011 -2.737 -2.737", "P 2.737 -0.011 2.737", "P 2.737 0.011 -2.737", "P 2.737 2.737 -0.011", "P 2.737 -2.737 0.011", "P -2.737 0.011 2.737", "P -2.737 -0.011 -2.737", "P -2.737 2.737 0.011", "P -2.737 -2.737 -0.011"]}, "lattice_strain": {"method": "r²SCAN in VASP 6.6.1 (our patched build): the doped cell's stress, less the undoped cell's and corrected for the plane waves' cutoff and the forces left on its atoms, over the host's stiffness. This is the strain that would free the cell, to first order, averaged over the dopant's orientations. It includes the free carriers' own effect. The bands below are at the undoped lattice, and the gap's further change is the undoped host's under this strain, in r²SCAN.", "known_error": "Against measured lattices, for 17 dopants in Si, Ge, diamond, GaAs, GaSb and two oxides, the median error in the strain over the dopants' density was 0.25 Å³, or 9%, with every sign right, which passed our check. In those oxides, Nb's in SrTiO₃ was 1% too large, and Sn's in In₂O₃ 37% too small. It has no layered host.", "mean_linear_strain_percent": 0.091, "linear_strain_over_the_dopants'_density_ang3": 1.17, "gap's_further_change_eV": 0.005}, "bands": {"method": "Each method is a self-consistent run in VASP 6.6.1 (our patched build) on the structure above, with a Gaussian smearing of 0.08 eV and no spin–orbit coupling. Our own script unfolds its orbitals by projecting them on the host's Bloch states. A doped cell's band edge is where most of the weight of the host's edge state has gone, so the dopant's own states may lie in the gap beyond it. Where the dopant splits degenerate states, an edge or valley is the mean of those that fold onto one k-point of the cell. Changes are from the same cell with no dopant, and an edge's own shift is against the mean potential at the cores of the host's atoms beyond the dopant's neighbours. A share on an atom is that of the weight within all the atoms' spheres. Carriers count as free where over half of their orbital (or 35%, if that gives a whole number of them) lies on the host's few states nearest the edge, or nearly all on its nearest dozen, and the edge itself holds some. Two filled orbitals that share one such state evenly count as one. The plane waves reach 430 eV, with the PAW files Ga_d_GW, P_GW and Si_GW. The undoped host's Fermi surface for that many carriers comes from fine k-meshes of its primitive cell, in the same method, at 0 K, and gives the rigid bands' values. The unfolded band's shift and slope at 4 pairs of k-points then give the values with the dopant, and those with the same carriers in a uniform background in its place. Those points lie away from the array's Bragg planes, on HSE06's surface for the nearest of 0.5, 1, 2 or 3 carriers in the cell. An ordered array also slows an orbital just by mixing in the host's states that it folds nearby, as a random alloy wouldn't. So the slope is divided by that which the same mixture of up to 14 of the nearest would have in the rigid bands. The Fermi level and the edges keep the array's repulsion between those states, except among nearly level ones, whose mean is taken. The optical mass is ne²/ε₀ωp², with ωp unscreened, so a measured plasma edge lies lower by about √ε∞. It has no enhancement by phonons. None of these functionals has the carriers' dynamical screening, which narrows a real doped crystal's gap, and only the hybrid has part of their exchange. The array folds host states near the valence edge onto each other, and the dopant's self-consistent potential mixes them. The scattering potential is the root-mean-square matrix element between those that first become nearly level, about 0.27 eV from the edge and 0.58 Å⁻¹ apart, times the cell's volume. Where a second band is nearly level at the same wavevector, the mean includes the element with it too, which may be zero by symmetry. In the Born approximation the rate of scattering between them goes as its square. It isn't a mobility, and says nothing of scattering between other states. It's left out where the dopant mixes them strongly with further levels.", "known_error": "The masses missed our check against measured plasma energies: for 10 pairs of host and dopant, HSE06's median error was 32%, and the meta-GGAs' 19 to 34%. In HSE06, Mo in In₂O₃ got no mass, and counts as a miss. P in Ge was within 1%, Sn in In₂O₃ about 10% too light, C in GaAs 45% too heavy, and Nb in SrTiO₃ 65% too light. Two labs' masses for Al in ZnO themselves differ by a factor of 1.8. The rise of the absorption edge, or of the Fermi level over the valence edge, missed our check: for 10 donors in oxides and GaN, HSE06's was always above the measured one, by a median of 0.24 eV, or 82%, and the meta-GGAs' by 0.23 to 0.29 eV. It had the right order in 39 of the 41 pairs of one lab's samples that differ by over 0.05 eV. The gap's narrowing by carriers missed our check: for Si in β-Ga₂O₃ and Zn in GaAs, HSE06 gave only about 12% of that inferred from measurements, and the meta-GGAs about 5%. In our tests on F in ZnO and Al in Si, a cutoff of 620 eV with finer grids moved the meta-GGAs' change of gap, Fermi level and mass by at most 1%. For Al in 54 atoms of Si, a finer k-mesh moved HSE06's by 3%, 1% and under 1%. The array's shape matters. For 147 dopants in two shapes of cell, scaled to one concentration, r²SCAN's change of gap differed by a median of 0.012 eV (28% of it), and for one in ten by over 0.04 eV, or more than its own size. Between two shapes of cell, for 120 donors and acceptors in r²SCAN, the dopant's effect on the Fermi level differed by a median of 0.006 eV (2% of its depth), and for one in ten by over 0.04 eV (9%). Its effect on the mass differed by under 4% of the mass for nine in ten.", "HSE06, a screened hybrid": {"k_mesh": "2×2×2, shifted off Γ", "spin": "It was run without spin.", "outcome": "Each dopant gives 1 free hole to the host's valence band, or 7.7×10²⁰ cm⁻³.", "undoped_gap_eV": 2.262, "gap_change_eV": -0.152, "conduction_edge": {"shift_eV": 0.038, "weight_kept_percent": 99, "on_the_dopant_percent": 0.6}, "valence_edge": {"shift_eV": 0.191, "weight_kept_percent": 90, "on_the_dopant_percent": 5.8, "split_between": [{"shift_eV": -0.661, "weight_percent": 9}, {"shift_eV": 0.191, "weight_percent": 89}]}, "next_valleys": [{"band": "conduction", "at": "L", "from_the_edge_when_undoped_eV": 0.24, "change_eV": 0.006}, {"band": "conduction", "at": "Γ", "from_the_edge_when_undoped_eV": 0.508, "change_eV": 0.113}], "free_holes": {"with_the_dopant": {"fermi_level_below_the_valence_edge_eV": 0.2, "fermi_level_below_the_conduction_edge_eV": 2.31, "optical_mass_in_electron_masses": 0.445, "unscreened_plasma_energy_eV": 1.55}, "undoped_in_a_uniform_background": {"gap_change_eV": 0.001, "fermi_level_below_the_valence_edge_eV": 0.223, "optical_mass_in_electron_masses": 0.443, "unscreened_plasma_energy_eV": 1.55}, "undoped_with_rigid_bands": {"fermi_level_below_the_valence_edge_eV": 0.219, "optical_mass_in_electron_masses": 0.445, "unscreened_plasma_energy_eV": 1.55, "states_at_the_fermi_level_per_eV_cm3": 5.4e+21}}, "band_at_the_fermi_surface": {"slope_over_the_undoped_band's": 1.0, "at_each_pair_of_k_points": [1.02, 1.0, 0.99, 0.99], "with_only_the_seven_nearest_put_down_to_the_array": 0.95, "with_the_array's_own_slowing": 0.88, "weight_kept_percent": 79, "on_the_dopant_percent": 7.2, "mostly_in_its_shell": "p", "on_the_replaced_atom_when_undoped_percent": 2.3}, "scattering_potential_for_holes_eV_ang3": 100.0}, "r²SCAN, a meta-GGA": {"k_mesh": "6×6×6, shifted off Γ", "spin": "It was run without spin.", "outcome": "Each dopant gives 1 free hole to the host's valence band, or 7.7×10²⁰ cm⁻³.", "undoped_gap_eV": 1.85, "gap_change_eV": -0.12, "conduction_edge": {"shift_eV": 0.042, "weight_kept_percent": 99, "on_the_dopant_percent": 0.6}, "valence_edge": {"shift_eV": 0.162, "weight_kept_percent": 90, "on_the_dopant_percent": 5.6, "split_between": [{"shift_eV": -0.648, "weight_percent": 9}, {"shift_eV": 0.162, "weight_percent": 90}]}, "next_valleys": [{"band": "conduction", "at": "L", "from_the_edge_when_undoped_eV": 0.184, "change_eV": 0.006}, {"band": "conduction", "at": "Γ", "from_the_edge_when_undoped_eV": 0.486, "change_eV": 0.107}], "free_holes": {"with_the_dopant": {"fermi_level_below_the_valence_edge_eV": 0.196, "fermi_level_below_the_conduction_edge_eV": 1.926, "optical_mass_in_electron_masses": 0.453, "unscreened_plasma_energy_eV": 1.53}, "undoped_in_a_uniform_background": {"gap_change_eV": 0.024, "fermi_level_below_the_valence_edge_eV": 0.215, "optical_mass_in_electron_masses": 0.452, "unscreened_plasma_energy_eV": 1.53}, "undoped_with_rigid_bands": {"fermi_level_below_the_valence_edge_eV": 0.216, "optical_mass_in_electron_masses": 0.45, "unscreened_plasma_energy_eV": 1.54, "states_at_the_fermi_level_per_eV_cm3": 5.5e+21}, "rigid_bands'_change_with_spin_orbit_coupling": {"fermi_level's_depth_eV": 0.026, "optical_mass_percent": 5}}, "band_at_the_fermi_surface": {"slope_over_the_undoped_band's": 0.99, "at_each_pair_of_k_points": [1.01, 1.0, 0.99, 0.99], "with_only_the_seven_nearest_put_down_to_the_array": 0.95, "with_the_array's_own_slowing": 0.88, "weight_kept_percent": 80, "on_the_dopant_percent": 7.0, "mostly_in_its_shell": "p", "on_the_replaced_atom_when_undoped_percent": 2.3}, "scattering_potential_for_holes_eV_ang3": 94.0}, "TASK, a meta-GGA made for band gaps": {"k_mesh": "6×6×6, shifted off Γ", "spin": "It was run without spin.", "outcome": "Each dopant gives 1 free hole to the host's valence band, or 7.7×10²⁰ cm⁻³.", "undoped_gap_eV": 2.371, "gap_change_eV": -0.138, "conduction_edge": {"shift_eV": 0.042, "weight_kept_percent": 99, "on_the_dopant_percent": 0.6}, "valence_edge": {"shift_eV": 0.18, "weight_kept_percent": 90, "on_the_dopant_percent": 5.7, "split_between": [{"shift_eV": -0.693, "weight_percent": 9}, {"shift_eV": 0.18, "weight_percent": 90}]}, "next_valleys": [{"band": "conduction", "at": "L", "from_the_edge_when_undoped_eV": 0.232, "change_eV": 0.013}, {"band": "conduction", "at": "Γ", "from_the_edge_when_undoped_eV": 0.797, "change_eV": 0.071}], "free_holes": {"with_the_dopant": {"fermi_level_below_the_valence_edge_eV": 0.206, "fermi_level_below_the_conduction_edge_eV": 2.439, "optical_mass_in_electron_masses": 0.434, "unscreened_plasma_energy_eV": 1.57}, "undoped_with_rigid_bands": {"fermi_level_below_the_valence_edge_eV": 0.229, "optical_mass_in_electron_masses": 0.43, "unscreened_plasma_energy_eV": 1.57, "states_at_the_fermi_level_per_eV_cm3": 5.2e+21}}, "band_at_the_fermi_surface": {"slope_over_the_undoped_band's": 0.99, "at_each_pair_of_k_points": [1.01, 0.99, 0.98, 0.99], "with_only_the_seven_nearest_put_down_to_the_array": 0.94, "with_the_array's_own_slowing": 0.88, "weight_kept_percent": 80, "on_the_dopant_percent": 7.2, "mostly_in_its_shell": "p", "on_the_replaced_atom_when_undoped_percent": 2.3}, "scattering_potential_for_holes_eV_ang3": 100.0}, "LAK, a meta-GGA made for gaps and bonding": {"k_mesh": "6×6×6, shifted off Γ", "spin": "It was run without spin.", "outcome": "Each dopant gives 1 free hole to the host's valence band, or 7.7×10²⁰ cm⁻³.", "undoped_gap_eV": 2.245, "gap_change_eV": -0.132, "conduction_edge": {"shift_eV": 0.044, "weight_kept_percent": 99, "on_the_dopant_percent": 0.6}, "valence_edge": {"shift_eV": 0.175, "weight_kept_percent": 88, "on_the_dopant_percent": 6.3, "split_between": [{"shift_eV": -0.605, "weight_percent": 11}, {"shift_eV": 0.175, "weight_percent": 88}]}, "next_valleys": [{"band": "conduction", "at": "L", "from_the_edge_when_undoped_eV": 0.23, "change_eV": 0.008}, {"band": "conduction", "at": "Γ", "from_the_edge_when_undoped_eV": 0.665, "change_eV": 0.078}], "free_holes": {"with_the_dopant": {"fermi_level_below_the_valence_edge_eV": 0.183, "fermi_level_below_the_conduction_edge_eV": 2.296, "optical_mass_in_electron_masses": 0.487, "unscreened_plasma_energy_eV": 1.48}, "undoped_in_a_uniform_background": {"gap_change_eV": 0.021, "fermi_level_below_the_valence_edge_eV": 0.207, "optical_mass_in_electron_masses": 0.482, "unscreened_plasma_energy_eV": 1.49}, "undoped_with_rigid_bands": {"fermi_level_below_the_valence_edge_eV": 0.208, "optical_mass_in_electron_masses": 0.48, "unscreened_plasma_energy_eV": 1.49, "states_at_the_fermi_level_per_eV_cm3": 5.7e+21}}, "band_at_the_fermi_surface": {"slope_over_the_undoped_band's": 0.99, "at_each_pair_of_k_points": [1.01, 0.99, 0.98, 0.98], "with_only_the_seven_nearest_put_down_to_the_array": 0.93, "with_the_array's_own_slowing": 0.86, "weight_kept_percent": 77, "on_the_dopant_percent": 8.0, "mostly_in_its_shell": "p", "on_the_replaced_atom_when_undoped_percent": 2.3}, "scattering_potential_for_holes_eV_ang3": 100.0}, "agreement": "The methods agree on the number of free carriers. At the undoped lattice the gap narrows in HSE06, r²SCAN, TASK and LAK. Against the rigid bands', the optical mass changes by no more than 8% in HSE06, r²SCAN, TASK and LAK."}, "run_times": ["PBEsol relaxation of a doped cell in VASP, 6 runs (64 atoms): 156 to 296 s each on 8 vCPUs (AMD EPYC, Intel Xeon).", "r²SCAN relaxation of a doped cell in VASP, 2 runs (64 atoms): 890 to 3,202 s each on 32 vCPUs (AMD EPYC).", "r²SCAN bands of the doped cell in VASP (64 atoms): 778 s on 32 vCPUs (AMD EPYC).", "r²SCAN stress of the doped cell in VASP (64 atoms): 1,641 s on 32 vCPUs (Intel Xeon).", "r²SCAN stress of the undoped cell in VASP (64 atoms): 1,033 s on 32 vCPUs (Intel Xeon).", "r²SCAN bands of the undoped cell in VASP (64 atoms): 850 s on 32 vCPUs (Intel Xeon).", "r²SCAN bands of the undoped cell with carriers in a uniform background in VASP (64 atoms): 837 s on 32 vCPUs (AMD EPYC).", "TASK bands of the doped cell in VASP (64 atoms): 1,110 s on 32 vCPUs (Intel Xeon).", "TASK bands of the undoped cell in VASP (64 atoms): 3,886 s on 32 vCPUs (AMD EPYC).", "the undoped cell's bands in VASP, with no result, 2 runs: 4,205 to 4,644 s each on 32 vCPUs (AMD EPYC, Intel Xeon).", "LAK bands of the doped cell in VASP (64 atoms): 853 s on 32 vCPUs (AMD EPYC).", "LAK bands of the undoped cell in VASP (64 atoms): 1,204 s on 32 vCPUs (AMD EPYC).", "LAK bands of the undoped cell with carriers in a uniform background in VASP (64 atoms): 967 s on 32 vCPUs (Intel Xeon).", "HSE06 bands of the doped cell in VASP (64 atoms): 6,539 s on 32 vCPUs (AMD EPYC).", "HSE06 bands of the undoped cell in VASP (64 atoms): 6,971 s on 32 vCPUs (AMD EPYC).", "HSE06 bands of the undoped cell with carriers in a uniform background in VASP (64 atoms): 6,641 s on 32 vCPUs (Intel Xeon)."]}